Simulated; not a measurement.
{"formula": "Rb4BiH", "space_group": "Cmcm", "property": "orbital make-up of the electronic states", "method": {"name": "r²SCAN+rVV10, with Löwdin's projections of the states", "program": "our DFT code", "known_error": "In our tests on 61 crystals, our DFT code and VASP agreed within 0.05 eV on a centre and 1 point on a share nine times in ten, but another choice of orbitals often changes a share by 10 to 60% of itself, and typically moves a centre by 0.1 eV, or by 0.3 for an early metal's d and 0.7 for a metal's p."}, "notes": ["Our DFT code projects the states on free atoms' orbitals, made orthogonal by Löwdin's method, and our own script averages over energy, so counts and shares are approximate.", "A shell's centre is the mean energy of the middle 80% of its filled states, over all its element's atoms, and its marks are the means around their 10% and 90% points. Its count includes its share of the bonds, so a formally empty shell has one too.", "Energies are from the valence-band top, and states are counted down to −12 eV, or −17 for Rb 4p, Bi 6s and Bi 6p. A shell may have gaps between its marks, so its centre is a mean and needn't be a level. Weight in a distant band can pull a mark far out, and the centre too.", "The shares of the highest filled and the lowest empty state are means over any states that are degenerate with them. Those within 0.3 eV can differ, since a flatter band nearby can outweigh that state.", "These states are calculated without spin–orbit coupling, which would split Bi 6p and Rb 4p.", "The remaining notes are on the crystal's structure and ground state.", "Without spin–orbit coupling, the gap in r²SCAN+rVV10 of a compound of Pb, Bi or Po can be far wider than the real one, as it is in PbTe and Bi₂Te₃.", "With spin–orbit coupling a gap in r²SCAN+rVV10 is usually too narrow, so it needn't be nearer the real one than the gap without."], "caution": "Some of these results are doubtful; see the notes after them.", "values": {"filled_shells": {"Rb 4p": {"electrons_per_atom": 6.0, "centre_eV": -12.51, "lower_mark_eV": -12.8, "upper_mark_eV": -12.3}, "Bi 6s": {"electrons_per_atom": 1.8, "centre_eV": -9.04, "lower_mark_eV": -9.1, "upper_mark_eV": -9.0}, "Bi 6p": {"electrons_per_atom": 4.7, "centre_eV": -0.47, "lower_mark_eV": -0.8, "upper_mark_eV": -0.2}, "H 1s": {"electrons_per_atom": 1.6, "centre_eV": -2.56, "lower_mark_eV": -2.9, "upper_mark_eV": -1.8}}, "shares_within_0.3_eV_of_the_valence_band_top_percent": {"Bi 6p": 90, "the rest": 10}, "shares_within_0.3_eV_of_the_conduction_band_bottom_percent": {"Bi 6p": 11, "H 1s": 9, "Bi 6s": 9, "the rest": 71}, "shares_of_the_highest_filled_state_percent": {"Bi 6p": 95, "the rest": 5}, "shares_of_the_lowest_empty_state_percent": {"H 1s": 15, "Bi 6s": 12, "Bi 6p": 4, "the rest": 70}}, "structure": {"cell": {"a": 6.114, "b": 19.409, "c": 7.965}, "sites": [["Rb", "4a", 0, 0, 0], ["Rb", "4c", 0, 0.4254, 0.25], ["Rb", "8f", 0, 0.1927, 0.0088], ["Bi", "4c", 0, 0.6254, 0.25], ["H", "4c", 0, 0.9016, 0.25]], "relaxed_in": "r²SCAN+rVV10", "starting_structure": "a calculated one from the Alexandria database"}, "ground_state": {"method": "r²SCAN+rVV10", "program": "our DFT code", "energy_above_hull_meV_per_atom": 17, "magnetic_order": "none"}, "notes_on_the_results": {"notes": ["The highest energy at which Rb 4p holds most of the states is −12.17 eV, and the next band begins 3.00 eV above that.", "The rest of the states lies in shells that aren't named, such as most elements' outer s, or in no orbital, as between the atoms. At the conduction-band bottom it is so large that the named shells are a poor description. Most metals' empty p shells aren't projected on, so their neighbours' counts and shares take in part of that weight."]}, "run_times": {"this_property": ["Our DFT code, r²SCAN+rVV10 single point with density of states (12 atoms, 100 k-points, 700-point k-mesh for the density of states): 63 s on 16 vCPUs (Intel Xeon)."]}}